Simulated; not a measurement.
{"defect": "a dangling bond on O, backed by one Ge", "place": "1.6 Å into the amorphous GeO₂ from interface 1, Ge(110) under GeO₂", "stack": "GeO₂ on Ge(110)", "series": ["the dangling bonds of one stack, in a stack of GeO₂ on Ge(110)"], "model": "The clean cell has 202 atoms and is 11.4 × 12.0 Å in the plane. It repeats 16 Å of Ge and 12 Å of amorphous GeO₂, with no vacuum. In the plane the Ge has r²SCAN's lattice constant (a = 5.677 Å). The film is one small, fully bonded network of about 3.7 g/cm³, which stands in for the glass. The channel's atoms with one, two and three bonds to O number 10, 0 and 1 at interface 1, and 10, 0 and 1 at interface 2. The cell is one of 48 networks that were annealed by switching bonds under a model of springs, with four H atoms on chosen sorts of site. The learned potential PET-MAD relaxed the lowest, and r²SCAN chose among eight for a low energy, a clean gap, a small field in the channel and a usual density. The cell was aged until 47 anneals and pushes with PET-MAD proposed nothing that r²SCAN put 0.01 eV lower. r²SCAN then relaxed its atoms and its period. A real interface has many local structures, and this is only one.", "method": "Plane-wave PAW DFT in our DFT code, with waves that fade out about a cutoff of 510 eV and end at 561, the one k-point (¼, ¼, ¼) and 0.01 eV of Gaussian smearing. The meta-GGA r²SCAN and the screened hybrid HSE06 each relaxed all the atoms, at a fixed lattice. The learned potential PET-MAD, which knows no charge, relaxed 21 starts near this site and proposed 4 forms. Rough neutral single points, and then the relaxed states' orbitals, suggested which charges could be stable with the Fermi level between about -1.6 and 2.0 eV on HSE06's scale below. No charge past ±4 was tried, nor past ±2 in a cell that differs from the clean one only by an O atom or an added H. r²SCAN relaxed the likeliest forms, and some that were built by rule, with the charge +4, +3, +1, 0 or −1. HSE06 relaxed the lowest of them and further starts, with the charge +1, 0 or −1. Each charge's lowest state was then solved again, in every functional, with a free spin and a search for lower electronic states. A charge counts only if it stays at the defect. Its periodic images are removed by this study's own solution of Komsa and Pasquarello's model, with a Gaussian charge and a fitted dipole between layers of calculated permittivity, lined up at the far atoms. As a check, HSE06 relaxed each state again in a cell of twice the area, without that search. A layer's band edges are calculated apart, in the same functional on a k-mesh, and lined up by the potential at its inner atoms. They are the bulk material's, and lack a thin layer's confinement, though a monolayer's are those of the lone sheet. A crystal's have r²SCAN's shift from spin–orbit coupling, which nothing else has, and a glass's lie in the tails of its bands. No energy has vibrations or temperature.", "known_errors": "Against 10 measured levels of dangling bonds at Si and SiC under SiO₂, HSE06 was 0.58 eV off on average (28% of the gap). That failed our check, as it did no better between like cases than predicting no change. On Si its +1/0 levels were on average 0.31 eV too low (28%), and its 0/−1 levels 0.13 eV too high (12%). On SiC those of a C adatom over a second-layer C, which may not be the measured centre, were 2.01 eV too high (62%). Against 46 measured levels of main-group defects in bulk crystals, placed in the middle of such stacks' channels, HSE06 gave a value for 43, and was 0.13 eV off on average (7% of the gap). That missed our marks, but beat predicting no change between like cases. Against 24 measured levels of transition metals placed likewise, HSE06 was 0.18 eV off on average (13% of the gap). That passed our check. Against 9 measured levels in insulators, which are less surely assigned, HSE06 gave a value for 7, and was 0.54 eV off on average (8% of the insulator's calculated gap), mostly too low. That missed our marks, but beat predicting no change between like cases. Against 36 measured valence offsets at insulators, HSE06 was 0.73 eV off on average (36% of their size), mostly too low. That missed our marks, but beat predicting no change between like cases. HSE06's isotropic hyperfine couplings were a median of 22% from 9 measured ones. That missed our marks, but beat predicting no change between like cases. This stack's HSE06 barrier for holes from Ge into amorphous GeO₂, as a mean over its interfaces, is 0.70 eV (17%) under the median of 3 laboratories' measurements, which span 0.9 eV. A 4×4 k-mesh moved r²SCAN's formation energies of seven defects by up to 0.03 eV (about 1%) in a stack on Si that is 12 Å wide, and a Si vacancy's by 0.18 eV (about 5%) in one of 11 Å. The search for forms had one round unless the method says two, and it can miss a lower one, above all in a glass. After one round, a harder search put some charge over 0.1 eV lower in r²SCAN in 18 of 70 random defects, by 0.55 eV on average (19% of those formation energies) and up to 1.3. After two, a third round did so in 8 of 50 others, by 0.47 eV on average (23% of those formation energies) and up to 1.0. A state with fewer than two unpaired electrons had our DFT code's light search for lower electronic states, and its standard one lowered none of 180 such states. In 139 defects, VASP's r²SCAN levels on the same structures differed by 0.02 eV on average (0.8% of the first layer's HSE06 gap).", "notes": ["In HSE06's charge +1 and 0 every held start rebonded, so that the defect left the site at which it was made, or spread into the glass. A level to a charge that stayed includes that rearrangement, which needn't be undone when the carrier returns.", "In r²SCAN charge +1 lies 0.54 eV lower, by its relaxation alone, once the defect has moved to a site nearby, which isn't counted here.", "In r²SCAN charge −1 lies 0.54 eV lower, by its relaxation alone, once the defect has moved to a site nearby, which isn't counted here.", "In charge +1 the atoms ended in different forms in HSE06 and r²SCAN, so part of their difference is one of structure.", "In HSE06's charge 0 the defect's rebonding has left Ge83 short of a bond, about 5 Å away and 2.9 Å into the Ge from interface 1, Ge(110) under GeO₂. In charge 0 an unpaired electron is centred there. A carrier on such an atom counts as staying at the defect, but the place given and the model of the images don't follow it there. ", "It was made by taking an H atom off, so its formation energy counts from the passivated site.", "The defect may have further levels in its own layer's wider gap, since a charge whose orbital lies in the bands of Ge can't be kept on it here.", "At a level outside the gap of Ge, one of the two charges would in time give its carrier to those bands. It stays at the defect here, since this thin cell's gap is wider or its own atoms hold it."], "conventions": "Edges, levels and orbitals count from each functional's own valence edge of Ge, where that layer comes nearest to the defect. A formation energy has the Fermi level there, and exchanges atoms with H₂ molecules. Atoms keep their numbers in the clean stack. The near atoms' places count from the defect's centre, with z across the layers. Each is at its periodic image nearest that, so a bond may cross the cell's edge. An IAO charge is an atom's charge in our DFT code's intrinsic atomic orbitals. A distortion includes any shift of whole layers against each other, which so small a cell can exaggerate.", "the_site_in_the_clean_stack_in_HSE06": {"atoms": [{"atom": "H102", "bonds_angstrom": ["O 0.978"], "iao_charge": 0.38}, {"atom": "O101", "bonds_angstrom": ["H 0.978", "Ge 1.726"], "bond_angles_degrees": [115.8], "iao_charge": -0.82}]}, "band_edges_eV": {"HSE06": {"Ge": {"valence": 0.0, "conduction": 0.67}, "amorphous GeO₂": {"valence": -3.22, "conduction": 1.96}}, "HISS": {"Ge": {"valence": 0.0, "conduction": 0.93}, "amorphous GeO₂": {"valence": -3.68, "conduction": 2.6}}, "TASK": {"Ge": {"valence": 0.0, "conduction": 0.73}, "amorphous GeO₂": {"valence": -2.78, "conduction": 2.45}}, "r²SCAN": {"Ge": {"valence": 0.0, "conduction": 0.26}, "amorphous GeO₂": {"valence": -2.57, "conduction": 1.37}}, "G₀W₀ from HSE06, in the bulk crystal, on HSE06's scale, with no like correction to the defect's levels": {"known_error": "G₀W₀'s edges aren't shown to be better than the hybrids'.", "Ge": {"valence": -0.51, "conduction": 0.27}}}, "lowest held charges as the Fermi level rises through the gap of Ge": {"HSE06": ["0", "−1"], "HISS": ["0", "−1"], "TASK": ["0", "−1"], "r²SCAN": ["0"]}, "charge_transition_levels": [{"charges": "+1/0", "eV": {"HSE06": -0.65, "HISS": -0.82, "TASK": -1.3, "r²SCAN": -0.96}, "against Ge": {"under the valence edge": ["HSE06", "HISS", "TASK", "r²SCAN"]}, "in_HSE06": {"both_charges_can_be_the_lowest": true, "mass_weighted_distortion_angstrom_root_u": 24.9, "note": "The two charges differ in their bonds, so the distortion and any relaxation energy include that rebonding, which may have a barrier.", "from the edges of Ge, eV": {"over_valence": -0.65, "under_conduction": 1.32}, "from the edges of amorphous GeO₂, eV": {"over_valence": 2.57, "under_conduction": 2.62}, "eV in a cell of twice the area": -0.74}}, {"charges": "0/−1", "eV": {"HSE06": 0.54, "HISS": 0.9, "TASK": 0.54, "r²SCAN": 0.29}, "against Ge": {"in the gap": ["HSE06", "HISS", "TASK"], "over the conduction edge": ["r²SCAN"]}, "in_HSE06": {"both_charges_can_be_the_lowest": true, "mass_weighted_distortion_angstrom_root_u": 16.1, "note": "The two charges differ in their bonds, so the distortion and any relaxation energy include that rebonding, which may have a barrier.", "from the edges of Ge, eV": {"over_valence": 0.54, "under_conduction": 0.13}, "from the edges of amorphous GeO₂, eV": {"over_valence": 3.76, "under_conduction": 1.43}, "at the fixed atoms of charge 0": {"vertical_level_eV": 0.34}, "at the fixed atoms of charge −1": {"vertical_level_eV": -0.26}, "eV in a cell of twice the area": 0.58}}], "charge_states": [{"charge": "+1", "formation_energy_eV": {"HSE06": 2.16, "HISS": 2.41, "r²SCAN": 2.31}, "in_HSE06": {"net_spin_moment_mu_B": 0, "atoms": [{"atom": "O101", "bonds_angstrom": {"Ge119": 1.764, "Ge92": 1.786}, "bond_angles_degrees": [162.7], "iao_charge": -0.83, "iao_charge_in_the_clean_stack": -0.82}, {"atom": "Ge92", "bonds_angstrom": {"O199": 1.757, "O101": 1.786, "Ge86": 2.527, "Ge74": 2.547}, "bond_angles_degrees": [91.8, 99.6, 99.6, 109.1, 115.1, 136.9], "iao_charge": 0.9, "iao_charge_in_the_clean_stack": 0.41}, {"atom": "Ge93", "bonds_angstrom": {"O178": 1.757, "O162": 2.072, "Ge83": 2.447, "Ge96": 2.53}, "bond_angles_degrees": [103.6, 106.3, 107.4, 111.5, 112.5, 114.7], "iao_charge": 0.77, "iao_charge_in_the_clean_stack": 0.45}], "new_bonds_angstrom": {"Ge92–O101": 1.79, "Ge93–O162": 2.07}, "broken_bonds_angstrom": {"Ge92–Ge93": 3.77}, "largest_move_of_a_host_atom_angstrom": {"within 5 Å": 1.46, "beyond": 1.12}, "included_correction_for_periodic_images_eV": 0.09, "near_atoms_angstrom": {"O101": [0.61, 0.0, -0.97], "Ge119": [0.64, -1.12, 0.4], "O173": [-0.39, -0.83, 1.8], "Ge92": [0.45, 1.47, -1.97], "O178": [-2.17, 0.3, -1.3], "O200": [0.4, -2.6, -0.52], "O139": [2.2, -1.23, 1.17], "O199": [1.35, 2.6, -0.97], "O177": [-2.4, -2.0, 0.65], "Ge126": [-1.95, -1.47, 2.27], "Ge93": [-2.25, -1.15, -2.29], "Ge96": [-0.17, -2.59, -2.21], "O133": [-2.77, 1.71, 1.09], "Ge129": [-3.17, 1.57, -0.58], "H97": [3.6, -0.73, -1.13], "O157": [3.64, 1.63, 0.57], "Ge103": [2.99, 2.91, -0.47], "Ge86": [-1.35, 3.19, -2.43], "O162": [-3.81, -2.28, -1.55], "Ge74": [1.52, 1.35, -4.27], "Ge83": [-2.94, -0.63, -4.58]}}, "change of HSE06's formation energy in a cell of twice the area, eV": 0.09}, {"charge": "0", "formation_energy_eV": {"HSE06": 1.51, "HISS": 1.59, "r²SCAN": 1.34}, "in_HSE06": {"net_spin_moment_mu_B": 1, "atoms": [{"atom": "O101", "bonds_angstrom": {"Ge119": 1.735, "Ge93": 1.778}, "bond_angles_degrees": [119.7], "iao_charge": -0.81, "iao_charge_in_the_clean_stack": -0.82}, {"atom": "Ge83", "bonds_angstrom": {"Ge67": 2.43, "Ge73": 2.435, "Ge75": 2.448}, "bond_angles_degrees": [108.5, 110.1, 110.9], "iao_charge": 0.01, "iao_charge_in_the_clean_stack": -0.04}, {"atom": "Ge93", "bonds_angstrom": {"O178": 1.77, "O101": 1.778, "Ge92": 2.393, "Ge96": 2.444}, "bond_angles_degrees": [98.3, 98.4, 106.3, 106.3, 118.7, 124.6], "iao_charge": 0.82, "iao_charge_in_the_clean_stack": 0.45}], "new_bonds_angstrom": {"Ge93–O101": 1.78}, "broken_bonds_angstrom": {"Ge83–Ge93": 3.55}, "largest_move_of_a_host_atom_angstrom": {"within 5 Å": 1.0, "beyond": 0.12}, "hirshfeld_spins": {"Ge83": 0.47}, "hyperfine_couplings_MHz": [{"atom": "Ge83", "isotope": "Ge-73", "isotropic": -121.4, "principal_values": [-170.2, -97.4, -96.7]}, {"atom": "Ge56", "isotope": "Ge-73", "isotropic": -13.3, "principal_values": [-18.2, -11.1, -10.6]}, {"atom": "Ge67", "isotope": "Ge-73", "isotropic": -5.7, "principal_values": [-11.5, -3.4, -2.4]}, {"atom": "Ge73", "isotope": "Ge-73", "isotropic": 3.7, "principal_values": [1.0, 4.6, 5.4]}], "localised_orbitals": [{"eV": 0.46, "spin": "down", "filling": 0.0, "share_on_the_near_atoms": 0.61, "largest_shares": {"Ge83": 0.35, "Ge67": 0.06}}], "included_correction_for_periodic_images_eV": 0.0, "near_atoms_angstrom": {"O101": [0.0, 0.0, 0.0], "Ge119": [0.55, -1.44, 0.8], "Ge93": [-0.66, -0.11, -1.65], "O173": [-0.42, -1.57, 2.24], "O200": [0.62, -2.68, -0.47], "O178": [-2.39, 0.27, -1.51], "O199": [1.42, 2.21, -1.18], "O139": [2.17, -1.31, 1.45], "Ge92": [0.38, 1.84, -2.57], "Ge96": [0.0, -2.4, -2.15], "O177": [-2.58, -1.98, 0.7], "O133": [-2.76, 1.64, 1.05], "Ge129": [-3.1, 1.62, -0.65], "Ge126": [-2.14, -1.69, 2.38], "H97": [3.45, -0.5, -1.25], "O157": [3.69, 1.56, 0.43], "Ge103": [2.96, 2.8, -0.63], "Ge83": [-2.71, -0.47, -4.52], "Ge73": [-4.13, 1.51, -4.51], "Ge75": [-4.15, -2.45, -4.47], "Ge67": [-1.3, -0.47, -6.5]}}, "change of HSE06's formation energy in a cell of twice the area, eV": 0.0, "higher_forms_without_the_electronic_search": {"r²SCAN": [{"eV_higher": 0.51, "net_spin_moment_mu_B": 1, "new_bonds_angstrom": {"Ge92–O101": 1.83}}]}}, {"charge": "−1", "formation_energy_eV": {"HSE06": 2.05, "HISS": 2.49, "r²SCAN": 1.63}, "in_HSE06": {"net_spin_moment_mu_B": 0, "atoms": [{"atom": "O101", "bonds_angstrom": {"Ge119": 1.726, "Ge92": 1.87}, "bond_angles_degrees": [156.1], "iao_charge": -0.85, "iao_charge_in_the_clean_stack": -0.82}], "new_bonds_angstrom": {"Ge92–O101": 1.87}, "largest_move_of_a_host_atom_angstrom": {"within 5 Å": 0.98, "beyond": 0.4}, "included_correction_for_periodic_images_eV": 0.05, "near_atoms_angstrom": {"O101": [0.65, 0.4, -0.5], "Ge119": [0.64, -1.01, 0.48], "O173": [-0.45, -0.94, 1.87], "Ge92": [0.38, 1.4, -2.06], "O200": [0.54, -2.42, -0.58], "O178": [-2.43, 0.07, -1.18], "O139": [2.18, -1.19, 1.32], "Ge93": [-1.34, -0.3, -2.55], "Ge96": [-0.15, -2.42, -2.24], "O199": [1.37, 2.71, -1.3], "O177": [-2.44, -2.14, 0.64], "Ge126": [-2.03, -1.56, 2.22], "O133": [-2.87, 1.74, 1.07], "Ge129": [-3.19, 1.54, -0.62], "H97": [3.45, -0.53, -1.26], "O157": [3.58, 1.63, 0.46], "Ge103": [2.98, 2.89, -0.65]}}, "change of HSE06's formation energy in a cell of twice the area, eV": 0.04}], "charges_tried_and_not_held": {"r²SCAN": {"+4": "a hole lay in the stack's own filled states, wholly or in part", "+3": "a hole lay in the stack's own filled states, wholly or in part"}}, "agreement_of_the_functionals": {"formation_energies_of_one_sign": "3 of 3"}, "run_times": ["r²SCAN relaxation in our DFT code, 11 runs (201 to 202 atoms): 109 to 1,135 s each on 16 vCPUs (AMD EPYC, AMD EPYC 9755, AMD EPYC 9R45, Intel Xeon, Intel Xeon 6975P-C).", "search of the defect's forms with the learned potential PET-MAD (201 atoms): 231 s on 16 vCPUs (AMD EPYC).", "r²SCAN single point with a search for lower states in our DFT code, 5 runs (201 to 202 atoms): 102 to 710 s each on 32 vCPUs (AMD EPYC, Intel Xeon).", "r²SCAN rough single points on the proposed forms in our DFT code (201 atoms): 256 s on 16 vCPUs (AMD EPYC 9755).", "HSE06 relaxation in our DFT code, 5 runs (201 to 202 atoms): 265 to 2,039 s each on 32 vCPUs (AMD EPYC, Intel Xeon).", "HSE06 single point with a search for lower states in our DFT code (202 atoms): 50 s on one H200.", "HSE06 single point with a search for lower states in our DFT code, 5 runs (201 atoms): 804 to 1,181 s each on 32 vCPUs (AMD EPYC, Intel Xeon).", "HISS single point with a search for lower states in our DFT code, 3 runs (201 atoms): 950 to 1,627 s each on 32 vCPUs (AMD EPYC, AMD EPYC 9755, Intel Xeon).", "HISS single point with a search for lower states in our DFT code (202 atoms): 68 s on one H200.", "TASK single point with a search for lower states in our DFT code, 4 runs (201 to 202 atoms): 105 to 264 s each on 32 vCPUs (AMD EPYC, Intel Xeon).", "HSE06 relaxation in our DFT code (404 atoms): 1,584 s on 60 vCPUs (AMD EPYC).", "HSE06 relaxation in our DFT code, 3 runs (403 atoms): 69 to 133 s each on one H100."]}